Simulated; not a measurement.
{"material": "amorphous SiO₂/largely crystalline HfO₂ with an oxide layer of 75% W and 25% Rb", "family": "dipole layers between amorphous silica and largely crystalline hafnia", "design": {"dopant": "W", "codopant": "Rb", "share": 25}, "added_cations_1e14_per_cm2": {"Rb": 1.81, "W": 5.44}, "method": "Learned potentials made this structure. NEP89 quenched the two films, and PET-MAD relaxed them, and then, with every mass set to 25 u, melted the middle of the stack at 5000 K, held it at 3200 K for 4.5 ps, cooled it to 1400 K in 9 ps and then to 100 K, and relaxed it. r²SCAN at 500 eV (PAW, Γ point, dipole correction) then relaxed it for up to 12 steps, towards 0.12 eV/Å. Atoms tagged 0 stayed where the potentials put them, and those tagged 2 moved as one body. The undoped stacks' and crystalline oxides' values were calculated beforehand in the DFT code, with the same PAW files. A threshold shift is the vacuum step of a blank, which is the same stack with a layer of HfO₂, less this stack's.", "check_against_measurements": "This method missed its check: for six elements, differences between mean shifts were 0.32 V off, where 0.25 was allowed and predicting no change gives 0.44. That supports a large change's direction, and not its size. The other quantities are unchecked. No measured shift was compared for Rb. No measured shift was compared for W.", "limits": "There is no silicon channel, gate metal or fixed charge, and the layer was put at the interface by hand. The potentials have no explicit long-range electrostatics. PET-MAD's energies favour large dipoles more than r²SCAN's do, so it probably exaggerates differences between layers. The slab's free faces can set its gap. The melt's height is fixed by an assumed volume for each oxide, which the added thickness mostly repeats.", "note": "This is one small glass. Its step scatters from glass to glass by 0.6 to 1.2 V, depending on the layer, so only the mean of many is a prediction. A state's shares are as the DFT code divides it among the atoms, and another division would give other shares.", "zero_of_the_shifts": "The blank only adds HfO₂ to HfO₂, which should shift nothing, yet its vacuum step lies 0.26 ± 0.05 V from that of the stack with no layer, for an unknown cause. So the zero of these shifts is unsure by about that much, and those from the blank were mostly more negative than the measured ones.", "threshold_shift_of_all_cells_V": {"mean": -0.943, "standard_error": 0.091, "cells": 125, "mean_from_the_stack_with_no_layer": -0.665}, "r2SCAN": {"vacuum_step_hafnia_less_silica_eV": -1.124, "slab_gap_eV": 3.44, "highest_filled_state_shares": {"O": 0.95, "Si": 0.0, "Hf": 0.04, "W": 0.01, "Rb": 0.0}, "lowest_empty_state_shares": {"O": 0.39, "Si": 0.0, "Hf": 0.05, "W": 0.57, "Rb": 0.0}, "threshold_shift_V": -0.446, "largest_force_left_eV_per_angstrom": 0.107, "dopants": {"Rb": {"effective_coordination_number": 6.73, "oxygen_bond_angstrom": 2.983, "share_of_its_oxygens_on_Si": 0.21, "share_of_its_oxygens_on_Hf": 0.29}, "W": {"effective_coordination_number": 4.3, "oxygen_bond_angstrom": 1.825, "share_of_its_oxygens_on_Si": 0.0, "share_of_its_oxygens_on_Hf": 0.58}}, "Si_O_Si_bridges": 48, "oxygens_on_one_Si": 0, "O_O_bonds": 0}, "structure_from_the_learned_potentials": {"cell_angstrom": [10.5, 10.5, 30.0], "elements": "O Si Si O O Si Si O O Si O O O O O O Si Si O O O O O Si O O O O O Si O O Si Si Si O O O O O Si O Si O O Si O Si O O O O O O Si Si Si O Si O Si O O O O O Si Si Si O O O O O O O Hf O O Hf Hf O Hf O Hf O O Hf O O O Hf O O Hf O Hf O O Hf O O O O Hf O O O Hf Hf O O O Hf O Hf O Hf O O O Hf O Hf O Hf O O O Hf O O Hf O O Hf O Hf O O O Hf O O O W O Rb O O O W O O O O O O O W Rb O W W O O O W O O O", "tags": "011101101001001000001100111100000101100011010011010001100011010011011000122121121211212112122221111211222212211222212111211221121211122122112122111111111111111111111111111", "positions_angstrom": [[3.617, 1.126, 7.137], [0.253, 0.876, 11.276], [7.927, 0.71, 11.626], [7.972, 0.772, 9.992], [2.63, 7.328, 5.311], [7.044, 5.646, 11.343], [3.098, 1.414, 11.214], [6.095, 4.151, 5.548], [7.283, 6.912, 12.404], [1.507, 3.139, 5.933], [9.418, 0.23, 5.765], [2.296, 8.511, 9.76], [2.141, 4.634, 5.694], [0.182, 6.115, 5.756], [6.088, 2.894, 9.915], [10.441, 2.784, 5.601], [6.279, 2.517, 5.738], [1.749, 6.162, 6.087], [7.219, 9.412, 6.616], [8.988, 1.961, 7.687], [3.453, 10.35, 11.468], [9.407, 1.169, 12.146], [2.459, 2.173, 5.037], [8.832, 9.543, 6.717], [6.372, 4.328, 12.046], [4.553, 8.104, 10.976], [8.415, 7.955, 10.328], [2.023, 8.159, 12.235], [9.32, 8.074, 6.321], [2.61, 7.685, 8.406], [4.846, 8.746, 6.078], [6.202, 2.205, 7.337], [6.778, 5.261, 6.538], [8.201, 8.204, 11.937], [9.443, 6.507, 6.692], [10.484, 1.361, 9.746], [6.766, 1.698, 12.146], [1.699, 2.822, 7.528], [9.465, 6.393, 8.324], [7.808, 2.2, 5.286], [0.488, 8.216, 11.656], [6.024, 6.154, 10.211], [3.26, 8.761, 5.854], [0.252, 6.996, 10.578], [5.09, 1.649, 5.021], [9.194, 1.832, 6.063], [2.94, 1.618, 9.622], [3.102, 8.807, 11.159], [9.324, 9.931, 8.216], [8.509, 5.399, 10.634], [3.969, 6.852, 8.72], [2.619, 8.9, 7.332], [6.53, 4.688, 8.038], [0.372, 9.758, 11.156], [5.831, 2.852, 11.507], [3.077, 2.262, 8.164], [6.088, 8.315, 6.984], [6.265, 6.781, 6.493], [9.308, 6.641, 9.899], [1.593, 1.607, 11.834], [3.602, 1.123, 5.506], [4.262, 2.428, 11.776], [8.343, 5.433, 6.194], [1.749, 6.509, 7.694], [7.597, 9.683, 12.14], [9.685, 8.071, 12.674], [5.746, 3.326, 8.415], [9.179, 0.9, 8.903], [5.175, 7.384, 9.652], [5.972, 8.356, 8.616], [3.092, 10.142, 5.004], [4.138, 3.494, 8.265], [1.248, 0.936, 19.296], [0.273, 7.894, 22.973], [0.321, 9.645, 24.927], [4.157, 2.436, 15.299], [1.687, 9.643, 23.453], [3.845, 0.602, 19.839], [3.152, 9.731, 17.414], [6.936, 2.636, 23.471], [10.32, 8.076, 20.856], [5.525, 0.891, 22.983], [8.012, 2.777, 19.493], [1.47, 2.619, 21.323], [9.528, 4.387, 24.563], [4.148, 5.925, 20.653], [8.38, 9.641, 24.993], [0.197, 4.412, 20.818], [1.742, 4.358, 19.49], [8.047, 4.386, 23.184], [9.327, 4.43, 19.271], [6.936, 6.137, 23.471], [3.123, 9.641, 24.987], [8.382, 6.14, 24.993], [1.687, 2.642, 23.45], [6.204, 9.576, 21.293], [5.361, 7.74, 20.865], [8.671, 7.985, 19.42], [2.822, 4.443, 16.18], [6.939, 9.638, 23.466], [1.46, 9.693, 21.329], [3.599, 8.285, 20.164], [5.566, 2.636, 24.943], [5.52, 4.386, 22.985], [1.686, 6.143, 23.452], [2.802, 7.893, 23.169], [9.002, 3.306, 14.528], [8.05, 7.888, 23.179], [9.526, 7.889, 24.562], [5.356, 4.364, 20.833], [6.706, 6.076, 21.372], [5.522, 7.882, 22.984], [8.381, 2.636, 24.996], [9.528, 0.89, 24.562], [5.567, 6.135, 24.943], [2.431, 9.726, 19.396], [0.27, 4.392, 22.971], [5.543, 0.951, 20.84], [5.945, 9.395, 18.108], [9.389, 9.83, 20.979], [0.323, 2.642, 24.928], [2.719, 2.518, 19.576], [9.467, 6.175, 21.085], [4.269, 4.39, 24.565], [5.565, 9.639, 24.934], [2.488, 6.415, 19.473], [1.446, 6.209, 21.249], [2.804, 0.891, 23.167], [9.454, 2.526, 20.853], [4.269, 7.889, 24.565], [6.747, 4.35, 19.357], [6.318, 7.205, 19.194], [0.086, 0.857, 20.954], [2.8, 4.395, 23.169], [0.322, 6.14, 24.929], [6.859, 0.617, 17.25], [0.275, 0.896, 22.971], [4.27, 0.889, 24.563], [1.144, 8.076, 19.307], [6.745, 2.652, 21.335], [8.053, 0.889, 23.176], [8.049, 5.976, 19.657], [3.124, 2.642, 24.979], [3.124, 6.144, 24.984], [0.02, 3.522, 16.729], [4.496, 8.352, 16.739], [2.486, 0.29, 14.894], [0.688, 8.73, 15.537], [8.149, 6.491, 17.507], [4.119, 4.005, 18.65], [1.168, 6.125, 17.736], [3.561, 0.882, 16.075], [7.713, 1.096, 15.479], [5.138, 10.395, 15.991], [6.859, 1.07, 19.325], [8.515, 2.042, 17.662], [0.478, 5.81, 15.065], [6.218, 7.717, 16.37], [8.353, 9.552, 17.199], [9.219, 2.126, 15.78], [7.791, 5.69, 14.914], [3.764, 7.117, 17.813], [1.09, 4.93, 16.422], [7.468, 8.143, 17.896], [2.928, 1.95, 17.492], [4.207, 2.741, 20.948], [5.706, 2.311, 17.294], [4.523, 3.646, 16.876], [3.727, 8.06, 15.241], [5.554, 4.879, 16.31], [10.475, 1.02, 15.372]]}, "structure_after_r2SCAN": {"cell_angstrom": [10.5, 10.5, 30.0], "elements": "O Si Si O O Si Si O O Si O O O O O O Si Si O O O O O Si O O O O O Si O O Si Si Si O O O O O Si O Si O O Si O Si O O O O O O Si Si Si O Si O Si O O O O O Si Si Si O O O O O O O Hf O O Hf Hf O Hf O Hf O O Hf O O O Hf O O Hf O Hf O O Hf O O O O Hf O O O Hf Hf O O O Hf O Hf O Hf O O O Hf O Hf O Hf O O O Hf O O Hf O O Hf O Hf O O O Hf O O O W O Rb O O O W O O O O O O O W Rb O W W O O O W O O O", "tags": "011101101001001000001100111100000101100011010011010001100011010011011000122121121211212112122221111211222212211222212111211221121211122122112122111111111111111111111111111", "positions_angstrom": [[3.617, 1.126, 7.137], [0.263, 0.864, 11.27], [7.938, 0.682, 11.622], [7.974, 0.758, 9.988], [2.63, 7.328, 5.311], [7.043, 5.639, 11.354], [3.104, 1.411, 11.208], [6.095, 4.151, 5.548], [7.31, 6.882, 12.425], [1.507, 3.139, 5.933], [9.418, 0.23, 5.765], [2.3, 8.508, 9.761], [2.141, 4.634, 5.694], [0.182, 6.115, 5.756], [6.09, 2.879, 9.908], [10.441, 2.784, 5.601], [6.279, 2.517, 5.738], [1.749, 6.162, 6.087], [7.219, 9.412, 6.616], [8.988, 1.961, 7.687], [3.457, 10.346, 11.452], [9.415, 1.145, 12.132], [2.459, 2.173, 5.037], [8.832, 9.543, 6.717], [6.39, 4.304, 12.032], [4.56, 8.102, 10.973], [8.436, 7.941, 10.342], [2.039, 8.146, 12.235], [9.32, 8.074, 6.321], [2.61, 7.685, 8.406], [4.846, 8.746, 6.078], [6.202, 2.205, 7.337], [6.778, 5.261, 6.538], [8.216, 8.178, 11.955], [9.443, 6.507, 6.692], [10.491, 1.346, 9.739], [6.779, 1.676, 12.136], [1.699, 2.822, 7.528], [9.465, 6.393, 8.324], [7.808, 2.2, 5.286], [0.502, 8.208, 11.645], [6.029, 6.154, 10.218], [3.26, 8.761, 5.854], [0.272, 6.977, 10.572], [5.09, 1.649, 5.021], [9.194, 1.832, 6.063], [2.946, 1.613, 9.616], [3.114, 8.804, 11.155], [9.324, 9.931, 8.216], [8.514, 5.387, 10.643], [3.969, 6.852, 8.72], [2.619, 8.9, 7.332], [6.53, 4.688, 8.038], [0.386, 9.745, 11.149], [5.842, 2.832, 11.502], [3.077, 2.262, 8.164], [6.088, 8.315, 6.984], [6.265, 6.781, 6.493], [9.32, 6.625, 9.904], [1.6, 1.602, 11.819], [3.602, 1.123, 5.506], [4.271, 2.417, 11.768], [8.343, 5.433, 6.194], [1.749, 6.509, 7.694], [7.615, 9.658, 12.142], [9.712, 8.024, 12.668], [5.746, 3.326, 8.415], [9.18, 0.897, 8.904], [5.178, 7.381, 9.652], [5.972, 8.356, 8.616], [3.092, 10.142, 5.004], [4.138, 3.494, 8.265], [2.61, 0.405, 19.05], [1.656, 7.395, 22.737], [1.705, 9.146, 24.692], [5.403, 1.878, 14.952], [3.071, 9.144, 23.217], [5.192, 0.099, 19.625], [4.492, 9.223, 17.183], [8.32, 2.138, 23.236], [11.73, 7.555, 20.607], [6.908, 0.392, 22.747], [9.366, 2.297, 19.227], [2.861, 2.091, 21.083], [10.911, 3.889, 24.328], [5.547, 5.401, 20.372], [9.763, 9.142, 24.757], [1.535, 3.906, 20.582], [3.045, 3.839, 19.276], [9.431, 3.888, 22.949], [10.671, 3.939, 19.014], [8.32, 5.639, 23.235], [4.506, 9.142, 24.752], [9.765, 5.642, 24.757], [3.07, 2.144, 23.214], [7.57, 9.093, 21.038], [6.737, 7.257, 20.628], [10.075, 7.516, 19.103], [4.088, 3.91, 15.674], [8.323, 9.14, 23.231], [2.847, 9.181, 21.087], [4.979, 7.774, 19.953], [6.95, 2.138, 24.708], [6.904, 3.887, 22.749], [3.069, 5.644, 23.217], [4.186, 7.395, 22.933], [10.152, 2.997, 14.335], [9.434, 7.39, 22.944], [10.91, 7.391, 24.327], [6.786, 3.89, 20.644], [8.105, 5.598, 21.128], [6.905, 7.383, 22.749], [9.764, 2.138, 24.761], [10.912, 0.391, 24.326], [6.95, 5.636, 24.708], [3.811, 9.2, 19.166], [1.654, 3.893, 22.736], [6.9, 0.465, 20.585], [7.305, 8.921, 17.87], [10.783, 9.301, 20.762], [1.707, 2.144, 24.693], [4.052, 2.021, 19.286], [10.835, 5.686, 20.806], [5.653, 3.892, 24.33], [6.949, 9.14, 24.698], [3.885, 5.858, 19.201], [2.828, 5.711, 21.006], [4.188, 0.392, 22.931], [10.831, 2.006, 20.564], [5.653, 7.391, 24.33], [8.091, 3.868, 19.1], [7.702, 6.744, 18.951], [1.465, 0.34, 20.718], [4.184, 3.896, 22.933], [1.706, 5.642, 24.694], [8.121, 0.163, 16.973], [1.659, 0.398, 22.735], [5.654, 0.391, 24.328], [2.538, 7.535, 19.044], [8.135, 2.158, 21.099], [9.436, 0.39, 22.941], [9.417, 5.503, 19.366], [4.507, 2.143, 24.744], [4.507, 5.645, 24.749], [1.342, 3.009, 16.413], [5.814, 7.861, 16.465], [3.696, -0.265, 14.714], [1.84, 8.301, 15.439], [9.456, 6.023, 17.201], [5.274, 3.62, 18.195], [2.583, 5.542, 17.443], [4.83, 0.37, 15.818], [8.898, 0.71, 15.193], [6.418, 9.876, 15.73], [8.156, 0.629, 19.039], [9.802, 1.571, 17.373], [1.704, 5.369, 14.797], [7.543, 7.28, 16.095], [9.666, 9.101, 16.896], [10.428, 1.723, 15.471], [9.041, 5.441, 14.472], [5.134, 6.63, 17.586], [2.391, 4.428, 16.076], [8.812, 7.688, 17.638], [4.172, 1.434, 17.207], [5.609, 2.297, 20.556], [6.885, 1.806, 17.008], [5.763, 3.167, 16.487], [5.018, 7.52, 14.994], [6.852, 4.352, 15.924], [11.62, 0.636, 14.865]]}, "run_times": ["melt and quench of 2 cells with the learned potential PET-MAD, 64 runs (171 atoms): 2,789 to 5,677 s each on 4 vCPUs (AMD EPYC, Intel Xeon).", "r²SCAN relaxation, 128 runs (171 atoms): 146 to 1,477 s each on 16 vCPUs (AMD EPYC, Intel Xeon).", "HSE06 single point, 4 runs (171 atoms): 483 to 1,180 s each on 16 vCPUs (AMD EPYC, Intel Xeon)."]}